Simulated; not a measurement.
{"formula": "Ti2PdZn3", "space_group": "Cmmm", "property": "plasma frequency and Fermi velocity", "method": {"name": "r²SCAN", "program": "The DFT code and BoltzTraP2 26.3.1", "known_error": "In our tests on 28 metals, its plasma frequencies missed the measured ones by 13% in the median and were mostly too high, most of all in the magnets Fe and FeSn, at 1.7 and 2.6 times the measured."}, "notes": ["BoltzTraP2 interpolated the bands from 509 irreducible k-points. The sums over the Fermi surface are at 300 K, without spin–orbit coupling. The plasma frequency is Drude's, unscreened. All electrons are taken to have one mean free path λ, which isn't calculated. Correlations that make electrons heavier are left out.", "These are the figures of the magnetic order that is given, and can change much with that order.", "The remaining notes are on the crystal's structure and ground state.", "r²SCAN can give a metal moments that are too large, or that the real one lacks, and can choose the wrong order."], "caution": "The crystal's structure or ground state is in some doubt; see the notes after the results.", "values": {"plasma_frequency_eV": 3.25, "rms_fermi_velocity_1e5_m_per_s": 3.83, "resistivity_times_mean_free_path_1e-16_ohm_m2": 18.7, "lowest_plasma_frequency_eV": 2.52, "highest_plasma_frequency_eV": 4.17, "resistivity_times_mean_free_path_along_best_axis_1e-16_ohm_m2": 11.7, "resistivity_times_mean_free_path_along_worst_axis_1e-16_ohm_m2": 30.1, "spin_polarisation_of_current_percent": 16}, "structure": {"cell": {"a": 3.994, "b": 12.12, "c": 7.39}, "sites": [["Ti", "2a", 0, 0, 0], ["Ti", "2d", 0, 0, 0.5], ["Ti", "4i", 0, 0.336, 0], ["Pd", "4j", 0, 0.3414, 0.5], ["Zn", "4l", 0, 0.5, 0.255], ["Zn", "8n", 0, 0.1715, 0.263]], "relaxed_in": "r²SCAN", "starting_structure": "a calculated one from the Alexandria database"}, "ground_state": {"method": "r²SCAN", "program": "dft", "energy_above_hull_meV_per_atom": 65, "magnetic_order": "ferromagnetic", "kind_of_order_is_decided_in_this_method": false}, "notes_on_the_results": {"notes": ["The plasma frequency is 4.17 eV along a, 2.82 along c and 2.52 along b, with a root mean square of 3.25.", "The resistivity times λ is 11.7 × 10⁻¹⁶ Ω m² along a, 24.0 along c and 30.1 along b, with a harmonic mean of 18.7.", "The mean plasma frequency is 2.48 eV for the majority spin and 2.10 eV for the minority spin, which add in squares. In these sums the two spins have 0.21 and 0.20 states per eV and atom, with root-mean-square velocities of 4.08 and 3.55 × 10⁵ m/s. With one relaxation time, the current's spin polarisation is 16%, in favour of the majority spin.", "The remaining notes are on the crystal's structure and ground state.", "Another structure of this formula, one from Alexandria in space group Fmmm, lies 11 meV per atom below the crystal.", "The magnetic order is undecided, since the lowest states are too close to rank with confidence."]}, "run_times": {"this_property": ["r²SCAN single point with band energies, 5 runs (12 atoms, 648 k-points, spin-polarised): from 28 s to 2.0 min (both of those: bands at 320 k-points) on 16 vCPUs, summing to 5.0 min.", "BoltzTraP2, band interpolation and Boltzmann transport, 3 runs (12 atoms, 15 bands): from 5 s (83 irreducible k-points) to 7 s (509 irreducible k-points) on 4 vCPUs (AMD EPYC), summing to 17 s.", "Together these used 81 vCPU-minutes."]}}